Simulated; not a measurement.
{"formula": "C13H12BF2N3", "space_group": "P-1", "property": "spin–orbit splittings at the band edges", "method": {"name": "r²SCAN with spin–orbit coupling", "program": "dft", "known_error": "In our tests on 11 semiconductors with no atom heavier than tellurium, r²SCAN's split-off energies were typically 5% under the measured ones (in Carrier and Wei, arXiv:cond-mat/0403409), while its gaps are usually too narrow, and its spin splittings have had only one test against measurement (Sakano et al., arXiv:1205.3005)."}, "notes": ["The bands, and so the gap, were made self-consistent with spin–orbit coupling, with no atom moved.", "The crystal has an inversion, which with time reversal keeps every level twofold, so no band's spins are split.", "Coordinates of k are in the reciprocal axes of the conventional cell."], "caution": "The crystal's structure or ground state is in some doubt; see the notes after the results.", "structure": {"cell": {"a": 7.326, "b": 8.293, "c": 10.753, "alpha": 69.72, "beta": 72.85, "gamma": 70.34}, "sites": [["C", "2i", 0.0289, 0.4797, 0.1982], ["C", "2i", 0.0368, 0.4506, 0.6911], ["C", "2i", 0.068, 0.6279, 0.8172], ["C", "2i", 0.2, 0.4928, 0.594], ["C", "2i", 0.2056, 0.1079, 0.458], ["C", "2i", 0.2349, 0.6683, 0.7206], ["C", "2i", 0.298, 0.6006, 0.6079], ["C", "2i", 0.3001, 0.1166, 0.9041], ["C", "2i", 0.3445, 0.8826, 0.273], ["C", "2i", 0.3946, 0.1086, 0.3551], ["C", "2i", 0.4053, 0.2274, 0.9016], ["C", "2i", 0.4136, 0.7724, 0.1889], ["C", "2i", 0.4563, 0.9933, 0.268], ["H", "2i", 0.0371, 0.6359, 0.3195], ["H", "2i", 0.0165, 0.6776, 0.9055], ["H", "2i", 0.0771, 0.1654, 0.4099], ["H", "2i", 0.1552, 0.5122, 0.1213], ["H", "2i", 0.1596, 0.1073, 0.9723], ["H", "2i", 0.1933, 0.1858, 0.5247], ["H", "2i", 0.2012, 0.9729, 0.5195], ["H", "2i", 0.2033, 0.886, 0.3423], ["H", "2i", 0.2521, 0.4421, 0.5058], ["H", "2i", 0.327, 0.688, 0.1913], ["H", "2i", 0.3473, 0.3119, 0.9691], ["H", "2i", 0.4235, 0.6345, 0.5317], ["B", "2i", 0.2372, 0.8846, 0.8397], ["N", "2i", 0.3336, 0.7772, 0.7361], ["N", "2i", 0.3685, 0.0086, 0.8219], ["N", "2i", 0.4953, 0.2133, 0.3521], ["F", "2i", 0.0484, 0.9911, 0.8217], ["F", "2i", 0.224, 0.7741, 0.9726]], "relaxed_in": "r²SCAN+rVV10", "starting_structure": "a measured one from the Crystallography Open Database"}, "values": {"r²SCAN_gap_without_the_coupling_eV": 1.93, "r²SCAN_gap_with_the_coupling_eV": 1.93, "valence_top_at": "near k = (0.5, 0.42, −0.12)", "conduction_bottom_at": "zone-boundary point k = (0, 0.5, 0)", "valence_spin_splitting_meV": 0, "valence_spin_splitting_coefficient_α_eV_Å": 0, "conduction_spin_splitting_meV": 0, "conduction_spin_splitting_coefficient_α_eV_Å": 0}, "ground_state": {"method": "r²SCAN+rVV10", "program": "dft", "energy_above_hull_meV_per_atom": 213, "magnetic_order": "none"}, "notes_on_the_results": {"notes": ["Without the coupling, neither edge is a threefold level that lies clear of the other bands, so no split-off energy is given.", "The remaining notes are on the crystal's structure and ground state.", "Its volume ends 6% smaller than in the measured structure from which it began. The calculation leaves out thermal and zero-point expansion.", "In our tests on crystals of molecules, so narrow a gap in r²SCAN+rVV10 was typically 25 to 40% narrower than HSE06's, which may itself be too narrow."]}, "run_times": {"this_property": ["r²SCAN single point, 2 runs (62 atoms): 7 s (18 k-points) and 18 s (75 k-points) on 16 vCPUs (AMD EPYC).", "r²SCAN single point with band energies, 3 runs (62 atoms, 18 k-points): from 15 s (bands at 45 k-points) to 25 s (bands at 95 k-points) on 16 vCPUs, summing to 62 s.", "r²SCAN+SOC single point with band energies (62 atoms, 18 k-points, with a search for the band edges over many further k-points): 29 s on 16 vCPUs (AMD EPYC).", "Together these used 31 vCPU-minutes."]}}